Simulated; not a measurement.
{"series": "Ions by the loss of OMe from HfCpₙ(OMe)2, in the gas", "what_changes": "the number of Cp ligands, n", "about": "These values are gathered from the members' own records, and the series may have further members that aren't given here. A pair of members is compared in the methods that have both. The methods disagree on it if two put it in opposite orders, each by more than any stated margin, and it's otherwise too close to tell if one is within that margin. Signs are counted likewise. A percentage is null where the mean size is within the margin. Agreement between methods doesn't show that they're right.", "quantities": [{"quantity": "the threshold at 0 K of dissociative attachment, with the electron on what is lost, in eV", "methods_and_checks": ["A threshold is the least energy that an electron has to bring for the parts at rest, with no barrier or resonance calculated, and a negative one means that the step gives out energy. Single points in PySCF, in a triple-zeta basis with diffuse functions (quadruple zeta for CCSD(T)), on ωB97X-D3(BJ) structures, with a shared spin–orbit shift and, unless the value is vertical, zero-point energy. A member may never have been made. Each ion has the lowest form that any start reached. Other isomers weren't searched for, and may lie lower. Thresholds of attachment aren't checked against measurements."], "members": [{"member": "e⁻ + Hf(OMe)2 → Hf(OMe) + OCH3⁻", "ωB97M-V": 3.66, "PBE0-D3(BJ)": 3.59, "r²SCAN-D4": 3.43, "B2GP-PLYP-D3(BJ)": 3.8, "CCSD(T)": 3.72}, {"member": "e⁻ + HfCp(OMe)2 → HfCp(OMe) + OCH3⁻", "note": "In ωB97M-V, HfCp(OMe) is a mixture of spins (⟨S²⟩ is 0.26, against 0.00 for a pure singlet), and no energy is corrected for that.", "ωB97M-V": 3.44, "PBE0-D3(BJ)": 3.55, "r²SCAN-D4": 3.65, "B2GP-PLYP-D3(BJ)": 3.64}, {"member": "e⁻ + HfCp2(OMe)2 → HfCp2(OMe) + OCH3⁻", "ωB97M-V": 2.85, "PBE0-D3(BJ)": 2.7, "r²SCAN-D4": 2.72, "B2GP-PLYP-D3(BJ)": 2.91}], "agreement": {"margin": 0.05, "all methods": {"on_each_member's_sign": {"agree": 3, "disagree": 0}, "on_each_pair's_order": {"agree": 2, "disagree": 1}}, "PBE0-D3(BJ) against ωB97M-V": {"on_each_member's_sign": {"agree": 3, "disagree": 0}, "on_each_pair's_order": {"agree": 2, "disagree": 0, "too_close_to_tell": 1}, "mean_difference": -0.0367, "mean_absolute_difference_as_percent_of_the_mean_size": 3.3, "mean_absolute_difference_in_changes_between_members_as_percent_of_their_mean_size": 32.1}, "r²SCAN-D4 against ωB97M-V": {"on_each_member's_sign": {"agree": 3, "disagree": 0}, "on_each_pair's_order": {"agree": 2, "disagree": 1}, "mean_difference": -0.05, "mean_absolute_difference_as_percent_of_the_mean_size": 5.7, "mean_absolute_difference_in_changes_between_members_as_percent_of_their_mean_size": 54.3}, "B2GP-PLYP-D3(BJ) against ωB97M-V": {"on_each_member's_sign": {"agree": 3, "disagree": 0}, "on_each_pair's_order": {"agree": 3, "disagree": 0}, "mean_difference": 0.133, "mean_absolute_difference_as_percent_of_the_mean_size": 4.0, "mean_absolute_difference_in_changes_between_members_as_percent_of_their_mean_size": 17.3}}}, {"quantity": "the threshold at 0 K of dissociative ionisation, in eV", "methods_and_checks": ["A threshold is the least energy that an electron has to bring for the parts at rest, with no barrier or resonance calculated, and a negative one means that the step gives out energy. Single points in PySCF, in a triple-zeta basis with diffuse functions (quadruple zeta for CCSD(T)), on ωB97X-D3(BJ) structures, with a shared spin–orbit shift and, unless the value is vertical, zero-point energy. A member may never have been made. Each ion has the lowest form that any start reached. Other isomers weren't searched for, and may lie lower. The check that follows covers only the members that are marked as within it. On 16 measured thresholds of dissociative ionisation (of halomethanes, three hydrides and three carbonyls), ωB97M-V is off by a mean of 0.25 eV (2.1%), which passes the limit of 3% that was set beforehand, as do its trends."], "members": [{"member": "e⁻ + Hf(OMe)2 → Hf(OMe)⁺ + OCH3 + 2 e⁻", "note": "In the reference determinant of CCSD(T), Hf(OMe)⁺ is a mixture of spins (⟨S²⟩ is 0.44, against 0.00 for a pure singlet), which makes CCSD(T) less sure.", "ωB97M-V": 11.23, "PBE0-D3(BJ)": 11.09, "r²SCAN-D4": 10.92, "B2GP-PLYP-D3(BJ)": 11.33, "CCSD(T)": 11.41}, {"member": "e⁻ + HfCp(OMe)2 → HfCp(OMe)⁺ + OCH3 + 2 e⁻", "ωB97M-V": 10.87, "PBE0-D3(BJ)": 10.71, "r²SCAN-D4": 10.81, "B2GP-PLYP-D3(BJ)": 10.95}, {"member": "e⁻ + HfCp2(OMe)2 → HfCp2(OMe)⁺ + OCH3 + 2 e⁻", "ωB97M-V": 9.7, "PBE0-D3(BJ)": 9.5, "r²SCAN-D4": 9.63, "B2GP-PLYP-D3(BJ)": 9.77}], "agreement": {"margin": 0.05, "all methods": {"on_each_member's_sign": {"agree": 3, "disagree": 0}, "on_each_pair's_order": {"agree": 3, "disagree": 0}}, "PBE0-D3(BJ) against ωB97M-V": {"on_each_member's_sign": {"agree": 3, "disagree": 0}, "on_each_pair's_order": {"agree": 3, "disagree": 0}, "mean_difference": -0.167, "mean_absolute_difference_as_percent_of_the_mean_size": 1.6, "mean_absolute_difference_in_changes_between_members_as_percent_of_their_mean_size": 3.9}, "r²SCAN-D4 against ωB97M-V": {"on_each_member's_sign": {"agree": 3, "disagree": 0}, "on_each_pair's_order": {"agree": 3, "disagree": 0}, "mean_difference": -0.147, "mean_absolute_difference_as_percent_of_the_mean_size": 1.4, "mean_absolute_difference_in_changes_between_members_as_percent_of_their_mean_size": 16.3}, "B2GP-PLYP-D3(BJ) against ωB97M-V": {"on_each_member's_sign": {"agree": 3, "disagree": 0}, "on_each_pair's_order": {"agree": 3, "disagree": 0}, "mean_difference": 0.0833, "mean_absolute_difference_as_percent_of_the_mean_size": 0.8, "mean_absolute_difference_in_changes_between_members_as_percent_of_their_mean_size": 2.0}}}, {"quantity": "the threshold at 0 K of dissociative attachment, with the electron on what remains, in eV", "methods_and_checks": ["A threshold is the least energy that an electron has to bring for the parts at rest, with no barrier or resonance calculated, and a negative one means that the step gives out energy. Single points in PySCF, in a triple-zeta basis with diffuse functions (quadruple zeta for CCSD(T)), on ωB97X-D3(BJ) structures, with a shared spin–orbit shift and, unless the value is vertical, zero-point energy. A member may never have been made. Each ion has the lowest form that any start reached. Other isomers weren't searched for, and may lie lower. Thresholds of attachment aren't checked against measurements."], "members": [{"member": "e⁻ + HfCp(OMe)2 → HfCp(OMe)⁻ + OCH3", "note": "In the reference determinant of B2GP-PLYP-D3(BJ), HfCp(OMe)⁻ is a mixture of spins (⟨S²⟩ is 0.94, against 0.75 for a pure doublet), which makes B2GP-PLYP-D3(BJ) less sure.", "ωB97M-V": 4.7, "PBE0-D3(BJ)": 4.63, "r²SCAN-D4": 4.7, "B2GP-PLYP-D3(BJ)": 4.86}, {"member": "e⁻ + HfCp2(OMe)2 → HfCp2(OMe)⁻ + OCH3", "ωB97M-V": 4.36, "PBE0-D3(BJ)": 4.09, "r²SCAN-D4": 4.08, "B2GP-PLYP-D3(BJ)": 4.33}], "agreement": {"margin": 0.05, "all methods": {"on_each_member's_sign": {"agree": 2, "disagree": 0}, "on_each_pair's_order": {"agree": 1, "disagree": 0}}, "PBE0-D3(BJ) against ωB97M-V": {"on_each_member's_sign": {"agree": 2, "disagree": 0}, "on_each_pair's_order": {"agree": 1, "disagree": 0}, "mean_difference": -0.17, "mean_absolute_difference_as_percent_of_the_mean_size": 3.8, "mean_absolute_difference_in_changes_between_members_as_percent_of_their_mean_size": 58.8}, "r²SCAN-D4 against ωB97M-V": {"on_each_member's_sign": {"agree": 2, "disagree": 0}, "on_each_pair's_order": {"agree": 1, "disagree": 0}, "mean_difference": -0.14, "mean_absolute_difference_as_percent_of_the_mean_size": 3.1, "mean_absolute_difference_in_changes_between_members_as_percent_of_their_mean_size": 82.4}, "B2GP-PLYP-D3(BJ) against ωB97M-V": {"on_each_member's_sign": {"agree": 2, "disagree": 0}, "on_each_pair's_order": {"agree": 1, "disagree": 0}, "mean_difference": 0.065, "mean_absolute_difference_as_percent_of_the_mean_size": 2.1, "mean_absolute_difference_in_changes_between_members_as_percent_of_their_mean_size": 55.9}}}]}